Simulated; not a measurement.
{"formula": "Tl4PaSe4", "space_group": "C2/m", "property": "effective masses", "method": {"name": "r²SCAN+rVV10 without spin–orbit coupling or phonons, as the bare bands' conductivity masses, averaged over each edge's carriers at 300 K", "program": "The DFT code and BoltzTraP2 26.3.1", "known_error": "We have no test on magnets or on bands as narrow as its holes', whose masses depend strongly on the functional, and whose real carriers often hop as small polarons."}, "notes": ["A carrier's mass is the harmonic mean over directions.", "The distance to the next band is the least at one k-point, among the states within 0.1 eV of the edge.", "The masses are averaged over magnetic domains.", "The moments are held in their order, which a real crystal may have lost at 300 K. Another order, even of nearly the same energy, can halve or double a heavy mass.", "Values are capped at 50 mₑ. A heavier mass is only rough, and the interpolation's noise can make it far too light.", "In reality an actinide's 5f bands are much changed by spin–orbit coupling and by correlation, which are left out, so the figures for any edge that is made of them are only a rough guide.", "The remaining notes are on the crystal's structure and ground state.", "Few compounds of Pa have been made, so a missing competing phase is likelier than usual.", "A partly filled 5f shell has several states in r²SCAN, and a calculation can end in one that is up to 0.1 eV per atom above the lowest, with another gap and another ranking of the magnetic orders.", "r²SCAN puts the filled 5f levels of protactinium too high and the empty ones too low, so the real gap may be much wider than r²SCAN's.", "The ground state's two gaps alone don't show whether spin–orbit coupling has inverted the bands.", "With spin–orbit coupling a gap in r²SCAN+rVV10 is usually too narrow, unless the bands are inverted, so it needn't be nearer the real one than the gap without.", "r²SCAN+rVV10 can choose the wrong magnetic order, or give one to a crystal that really has none."], "caution": "Some of these results are doubtful; see the notes after them.", "values": {"electron_mass_mₑ": 1.1, "electron_masses_by_direction_mₑ": {"along b": 0.68, "along [10−1]": 1.1, "at 19° from [101]": 2.4}, "electron_density_of_states_mass_mₑ": 3.3, "effective_density_of_conduction_states_at_300_K_per_cm3": 1.5e+20, "distance_to_the_next_conduction_band_of_its_spin_eV": 0.06, "hole_mass_mₑ": "over 50", "hole_masses_by_direction_mₑ": {"along b": 24, "at 3° from a": "over 50", "at 3° from the normal to the ab plane": "over 50"}, "hole_density_of_states_mass_mₑ": 16, "effective_density_of_valence_states_at_300_K_per_cm3": 1.7e+21, "distance_to_the_next_valence_band_of_its_spin_eV": 1.04}, "structure": {"cell": {"a": 14.08, "b": 4.282, "c": 10.658, "beta": 120.97}, "sites": [["Tl", "4i", 0.187, 0, 0.7552], ["Tl", "4i", 0.4208, 0, 0.6], ["Pa", "2a", 0, 0, 0], ["Se", "4i", 0.1733, 0, 0.298], ["Se", "4i", 0.3901, 0, 0.0584]], "relaxed_in": "r²SCAN+rVV10", "starting_structure": "a calculated one from the Alexandria database"}, "ground_state": {"method": "r²SCAN+rVV10", "program": "dft", "energy_above_hull_meV_per_atom": 0, "magnetic_order": "antiferromagnetic"}, "notes_on_the_results": {"notes": ["Spin–orbit coupling, which is left out, takes much of r²SCAN+rVV10's gap, so the real masses may be far from these, and even several times lighter.", "Holes: 23.6 mₑ along b, 88 at 3° from a and 690 at 3° from the normal to the ab plane, with a harmonic mean of 54. Their density-of-states mass, with all bands and valleys, is 16.4 mₑ. At the edge's own wavevector, the next band of its spin lies 1.63 eV lower. Among the states within 0.1 eV of the edge, that vertical distance falls to about 1.04 eV.", "The gap of these bands, 0.50 eV, is well under HSE06's, 1.78, so their edges may be other states than the real ones, or have other shapes.", "The magnetic cell is twice as large as the crystal's primitive cell. That folds the bands, so the next band can be the same one, brought from another wavevector.", "The remaining notes are on the crystal's structure and ground state.", "The ground state's moments on protactinium are the spins alone, without the orbital moments that spin–orbit coupling brings. The real moments on protactinium, and their order, may be quite different, or they may vanish."]}, "run_times": {"this_property": ["r²SCAN+rVV10 single point with band energies, 6 runs (18 atoms, 80 k-points, spin-polarised): from 19 s (bands at 1 k-point) to 5.1 min (bands at 295 k-points) on 16 vCPUs, summing to 16 min.", "BoltzTraP2, band interpolation and Boltzmann transport (18 atoms, 10 bands, 588 irreducible k-points): 9 s on 4 vCPUs (AMD EPYC).", "Together these used 4.3 vCPU-hours."]}}